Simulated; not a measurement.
{"formula": "Sc2SbAs", "space_group": "P6_3/mmc", "property": "barrier to an atom's migration", "of": {"atom": "As", "mechanism": "vacancy", "path": "the easiest"}, "method": {"name": "r²SCAN in a supercell, on paths from nudged elastic bands in the learned potential PET-MAD", "program": "The DFT code, with UPET 0.3.1 and ASE 3.30 for the paths", "known_error": ""}, "notes": ["The barrier is the least energy, above the lowest form of one isolated vacancy, at which the hops that were found join into an endless path. The energy to make the vacancy, its binding to other defects, and zero-point motion are left out.", "The supercell has 72 atoms and repeats every 12.0 Å, with the crystal's lattice held. The vacancy is neutral, since the crystal is a metal.", "The potential's own figures, the neighbours at the saddle and the size corrections come from structures that the learned potential PET-MAD relaxed and DFT didn't. The potential was trained on r²SCAN.", "Each energy has its own size correction, for the strain between the defect and its periodic copies, which the potential finds in a cell of 216 atoms.", "The search follows a limited number of forms and hops, and can miss a lower path.", "Fixed settings of the search for hops, unless a run says otherwise: BFGS relaxes the defect's forms to 0.015 eV/Å or for 150 steps, whichever comes first. Each hop is first relaxed halfway along, in up to 5 of the roomiest ways past the atoms in between. Only hops that may bear on a barrier, and a few more, get a band, by one of those ways. Another way gets one only if its middle lies below that band's top, so a lower way can be missed. A band starts with 5 to 9 images between its ends, and has springs of 1 eV/Å² and the improved tangent. FIRE moves it to 0.3 eV/Å or for 25 steps, and then, with its top image climbing and looser limits for the others, to 0.04 eV/Å or for 80 steps. A band that passes a resting place is split there. A top image that hasn't settled is then moved on its own, by BFGS. A hop is given up if its ends relax to other places, if over 0.12 eV/Å is left on its top image, or if an atom jumps over 2.2 Å between images. In a larger cell BFGS relaxes each form and saddle to 0.01 eV/Å or for 110 steps, with a saddle kept from moving along its unstable mode, or along its band if none is found. It counts as lost there if its fastest atom's distance to one of its 4 nearest neighbours changes by over 0.3 Å. Any band still running 120 minutes into the search is stopped, and so is any relaxation at 180 minutes.", "Fixed settings of the denser bands in PET-MAD: up to 12 hops that still have no saddle, and may decide the easiest path or the barrier that was asked for, get such bands from two starts, and keep the lower. Those have 7 to 35 images between their ends, whatever number the run has set, and springs of 5 eV/Å². FIRE moves them whole for up to 250 steps, and only then do their top images climb, by BFGS. They are given up 220 minutes into the search, and in this potential the search's other two limits on time are 180 minutes longer than usual.", "Fixed settings of DFT's correction of a hop: it takes up to 10 quasi-Newton steps, which start from the potential's force constants and move no atom over 0.2 Å. They end once the next is predicted to change the energy by under 0.02 eV, or 0.06 after the last that is allowed, and that change is added. A saddle whose first forces reach 0.15 eV/Å (rms) is also tested by a step off it, if any step is left.", "The values leave out spin–orbit coupling."], "caution": "Some of these results are doubtful; see the notes after them.", "values": {"barrier_eV": 3.36, "path_crosses_the_crystal": "in the ab plane", "hops_calculated_in_DFT": [{"between": "two As sites", "length_Å": 4.0, "direction": "along a", "saddle_above_the_lowest_form_eV": 3.36}], "neighbours_of_the_moving_atom": {"at_the_limiting_saddle": "2 Sc at 2.46 Å, 4 more Sc at 3.34 Å, 2 Sb at 3.54 Å and 2 As at 3.61 Å", "nearest_other_atom_there": "Sc at 4.60 Å", "nearest_Sc_there_had_they_not_moved": "1.90 Å", "nearest_Sc_when_it_is_on_its_lattice_site": "6 at 2.76 Å"}, "size_correction_in_the_barrier_eV": -0.11, "by_the_learned_potential_alone": {"barrier_eV": 3.1, "energies_along_the_limiting_hop_without_size_correction_eV": [0.0, 0.52, 1.73, 2.76, 3.21, 2.81, 1.71, 0.52, 0.0], "limiting_hop_bows_by_Å": 0.0}}, "structure": {"cell": {"a": 3.996, "c": 13.322}, "sites": [["Sc", "4f", "1/3", "2/3", 0.6133], ["Sb", "2c", "1/3", "2/3", 0.25], ["As", "2a", 0, 0, 0]], "relaxed_in": "r²SCAN", "starting_structure": "a calculated one from the Alexandria database"}, "ground_state": {"method": "r²SCAN", "program": "dft", "energy_above_hull_meV_per_atom": 9, "magnetic_order": "none"}, "notes_on_the_results": {"notes": ["For the saddle, DFT's energy is that of a structure which the potential relaxed and DFT didn't, since DFT's forces on it were already small. Only hops between As's own sites were tried, though in an alloy a path through another element's may be lower.", "On the potential's vacancy and saddle, r²SCAN found forces of 0.09 eV/Å (rms). Relaxing the vacancy in r²SCAN moved atoms by up to 0.09 Å. That took 2 steps for the vacancy.", "No barrier is given for all three directions, since As's sites don't join up in all three directions by hops of up to 6.3 Å, the longest that the search follows.", "The potential's own barrier is rough, as any over 3 eV is, since a potential learns few cells that are so squeezed.", "In the supercell the potential has 3.21 eV for the saddle that limits its own easiest path, and on the same structures, with no atom moved, a second potential, PET-OMat, has 2.86 eV."]}, "run_times": {"this_property": ["The learned potential PET-MAD, relaxations and nudged elastic bands for a vacancy's hops, then single points of the smaller cell in PET-OMat (71 atoms, at least 1 path, minima and saddles relaxed again with 215 atoms): 59 s on 16 vCPUs (Intel Xeon).", "The learned potential PET-MAD, finite-difference Hessian to precondition DFT's steps, 2 runs (71 atoms): 47 s each on 4 vCPUs (Intel Xeon).", "r²SCAN single point, 4 runs (71 atoms, 4×4×4 k-mesh): 52 s to 2.2 min each on 16 vCPUs, summing to 5.7 min.", "Together these used 1.9 vCPU-hours."]}}